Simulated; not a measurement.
{"formula": "Tl3AsSe3", "space_group": "R3m", "property": "the elastic constants, and the bulk, shear and Young's moduli, in a hybrid", "method": {"name": "small strains in a hybrid, starting from the crystal as relaxed in r²SCAN0", "program": "dft", "run_in": "r²SCAN0", "as_run": ["The DFT code strained the relaxed crystal in r²SCAN0. Its stresses are corrected for a coarse k-mesh by runs of r²SCAN."], "in_general": "The crystal is strained slightly along each independent direction, in the hybrid that relaxed it and its own magnetic order. Each cell's atoms are relaxed on a coarse k-mesh, and r²SCAN's change of stress on a fine one corrects for that, except in a magnetic or correlated insulator, or where a strain nearly closes r²SCAN's gap. The moduli are Hill's means at 0 K. The DFT code relaxes the crystal and each strained cell's atoms, and gives the stresses. Our own scripts combine them and fit the constants."}, "notes": ["The DFT code strained the relaxed crystal in r²SCAN0. Its stresses are corrected for a coarse k-mesh by runs of r²SCAN."], "structure": {"cell": {"a": 10.046, "c": 7.248}, "sites": [["Tl", "9b", 0.1315, 0.8685, 0], ["As", "3a", 0, 0, 0.5786], ["Se", "9b", 0.1233, 0.8767, 0.4366]], "relaxed_in": "r²SCAN0", "starting_structure": "a calculated one from the Materials Project"}, "values": {"bulk_modulus_in_GPa": 18, "shear_modulus_in_GPa": 6, "Young's_modulus_in_GPa": 16}, "notes_on_the_results": {"notes": ["Elastic constants in GPa (atoms relaxed under strains of about 1%, x along a and y in the plane of a and b): C₁₁ = 26.4, C₁₂ = 13.4, C₁₃ = 14.6, C₃₃ = 23.9, C₄₄ = 6.3, C₁₄ = 1.2.", "A polycrystal, by Hill's mean: bulk modulus 18.0 GPa, shear modulus 6.0 GPa, Young's modulus 16.1 GPa, Poisson's ratio 0.35.", "Held at the hybrid's lattice and not its own, and with its atoms relaxed, r²SCAN gives a bulk modulus of 18.3 GPa and a shear modulus of 5.5 GPa."]}, "run_times": {"this_calculation": ["r²SCAN relaxation in a fixed cell for the elastic constants (7 atoms, 100 k-points, 5 steps): 34 s on 4 vCPUs (AMD EPYC).", "r²SCAN relaxation in a fixed cell for the elastic constants, 4 runs (7 atoms, 100 k-points): from 30 s (5 steps) to 56 s (9 steps) on 16 vCPUs, summing to 2.6 min.", "r²SCAN0 relaxation in a fixed cell for the elastic constants, 4 runs (7 atoms, 3×3×3 k-mesh): from 1.9 min (5 steps) to 5.2 min (8 steps) on 16 vCPUs, summing to 14 min.", "r²SCAN single point for the elastic constants, 8 runs (7 atoms): from 9 s (3×3×3 k-mesh) to 22 s (100 k-points) on 4 vCPUs, summing to 1.9 min.", "Together these used 4.7 vCPU-hours."]}}